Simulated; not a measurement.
{"formula": "Ca2Ir3PdAs4", "space_group": "P-4m2", "property": "Mössbauer parameters", "of": {"nucleus": "193Ir"}, "method": {"name": "r²SCAN", "program": "dft", "known_error": "These runs use's own PAW data, which differ from the ground state's."}, "notes": ["Spin–orbit coupling is left out, which can move the gradients at and beside Ir. In our tests it moved some heavy elements' by next to nothing, and Bi's in Bi₂Se₃ by over half.", "The line was fitted to shifts from −2.26 to +0.26 mm/s, so one outside that range may be further off."], "structure": {"cell": {"a": 4.349, "c": 9.713}, "sites": [["Ca", "2g", 0, 0.5, 0.2581], ["Ir", "1a", 0, 0, 0], ["Ir", "2g", 0, 0.5, 0.6163], ["Pd", "1b", 0.5, 0.5, 0], ["As", "1c", 0.5, 0.5, 0.5], ["As", "1d", 0, 0, 0.5], ["As", "2g", 0, 0.5, 0.8648]], "relaxed_in": "r²SCAN", "starting_structure": "a calculated one from the Alexandria database"}, "values": {"sites": {"Ir1": {"isomer_shift_mm_per_s": -0.81, "quadrupole_splitting_mm_per_s": -1.06, "Vzz_1e21_V_per_m2": -6.87, "asymmetry": 0, "Vzz_axis": "along c"}, "Ir2": {"isomer_shift_mm_per_s": 0.35, "quadrupole_splitting_mm_per_s": -0.89, "Vzz_1e21_V_per_m2": -5.71, "asymmetry": 0.19, "Vzz_axis": "along c (towards a neighbouring As)"}}, "mean_isomer_shift_mm_per_s": -0.04}, "ground_state": {"method": "r²SCAN", "program": "dft", "energy_above_hull_meV_per_atom": 82, "magnetic_order": "none"}, "notes_on_the_results": {"notes": ["The parameters are for atoms at rest. Velocities are for the γ ray of 73 keV. The splitting has the sign of eQVzz, for the ground level's tabulated quadrupole moment Q of +751 mb (Stone, IAEA, INDC(NDS)-0833, 2021). A site's number counts its element's sites in the structure's order.", "By Löwdin's projections in the DFT code, Ir1's d orbitals hold 8.17 electrons, and dxy + dx²−y² − (dxz + dyz)/2 − dz² is −0.21, with z along the axis of Vzz; Ir2's d orbitals hold 8.11 electrons, and dxy + dx²−y² − (dxz + dyz)/2 − dz² is −0.16, with z along the axis of Vzz. These counts move charge from anions to cations, so they compare only between sites with like neighbours, and to about 0.03 electron. A positive imbalance makes Vzz more positive, but uneven p orbitals, which aren't counted, often outweigh it.", "The isomer shift is against Ir metal, from the density at the nucleus by a straight line that is fitted to the measured shifts of 7 sites. So few sites make the known error itself unsure, and five of them are complex ions, which we calculated in salts of our own choice."]}, "run_times": {"this_property": ["r²SCAN single point with electric field gradients (10 atoms, 2,250 k-points): 2.8 min on 4 vCPUs (Intel Xeon).", "r²SCAN single point with electric field gradients on a coarser k-mesh as a check (10 atoms, 1,024 k-points): 87 s on 4 vCPUs (Intel Xeon).", "r²SCAN single point (10 atoms, 486 k-points): 32 s on 4 vCPUs (AMD EPYC).", "Together these used 19 vCPU-minutes."]}}